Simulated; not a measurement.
{"material": "CuAu(101) on NbN(001) (rock salt structure)", "family": "metal films on conducting carbides and nitrides", "design": {"metal": "CuAu(101)", "substrate": "NbN(001)"}, "interface": "CuAu(101) on NbN(001) (rock salt structure)", "metal_structure": "L1₀", "model": "A clean film on a clean face, at 0 K. It is strained to a common cell with at least six of its atoms to a layer, and never to a smaller one or a multiple of that, even where the two lattices match, so it usually meets the face at many different sites. The work of adhesion is the work to part them, or twice the metal's surface energy if that is less. The contact angle follows from it by the Young–Dupré equation.", "method": "r²SCAN+rVV10 with PAW at 450 eV, in the DFT code. The learned potential PET-MAD searched for the face's reconstruction and the film's placing, and DFT relaxed the lowest that it found, with the ceramic's lower half held and the film's outer layers rigid. There is no dipole correction. Each material's crystal and surface energy, and an insulator's band edges, were calculated once beforehand, and aren't among this design's timed runs.", "check_against_measurements": {"summary": "The work of adhesion was compared with published wetting, mostly read at second hand (Samsonov 1980, Xiao 1996, Nicholas 1998, Frage 2002, and others). Nearly all is of liquid drops, whose works were divided by 0.78, the median ratio of the liquids' measured tensions to the calculated surface energies. Only six pairs on these crystals were scored, too few for a verdict. Changes between Ag, Cu, Co and Ni on TiN were 0.89 J/m² off, against 1.68 for predicting none. The one change of substrate was 2.7 J/m² off, against a single doubtful angle for Co on ZrN, so the least change is supported only for a change of metal. On TiN and TiC, Ag, Cu, Co and Sn came out 0.5 to 1.2 J/m² too high. Pairs that reacted in the laboratory or were disputed were left out, though some are allowed here, such as Co on TiC. The angle was not scored, and the height is unchecked. Those six are all on the rock salt structure. Two that were found later, Cu on Mo₂C and Ag on Ti₂SnC, were missed by 0.1 and 0.2 J/m². The second was calculated to wet fully, so its value is just twice silver's surface energy. The other structures are unchecked, as are films of Sb, Bi and compounds.", "properties": {"work of adhesion": {"bar": "missed, with an error in a change of 1.30 J/m² where at most 0.45 was allowed, on 4 independent changes where 8 were needed", "least_change_taken_as_resolved": "1.5 J/m²"}}}, "warnings": ["The film is perfectly ordered, and none of its elements is let gather at a face. Its contact angle is only formal."], "work_of_adhesion_J_per_m2": 1.89, "work_to_part_J_per_m2": 1.89, "work_to_part_before_sides_relax_J_per_m2": 2.3, "work_to_part_by_PET_MAD_J_per_m2": 1.11, "given_back_as_sides_relax_J_per_m2": {"film": 0.06, "ceramic": 0.35}, "contact_angle_degrees": 70, "metal_surface_energy_J_per_m2": 1.41, "ceramic_surface_energy_mean_of_both_faces_J_per_m2": 1.52, "first_layer_above_highest_ceramic_atom_angstrom": 2.44, "first_layer_to_nearest_ceramic_atom": {"Au–N": {"least_angstrom": 2.77, "mean_angstrom": 3.03, "film_atoms": 3, "film_atoms_near_the_least": 2, "near_means_within_angstrom": 0.35}, "Au–Nb": {"least_angstrom": 2.81, "mean_angstrom": 2.98, "film_atoms": 3, "film_atoms_near_the_least": 3, "near_means_within_angstrom": 0.35}, "Cu–N": {"least_angstrom": 2.16, "mean_angstrom": 2.76, "film_atoms": 3, "film_atoms_near_the_least": 1, "near_means_within_angstrom": 0.35}, "Cu–Nb": {"least_angstrom": 2.81, "mean_angstrom": 2.92, "film_atoms": 3, "film_atoms_near_the_least": 3, "near_means_within_angstrom": 0.35}}, "in_the_top_angstrom_of_a_cell_of_the_bare_face": "1 N and 1 Nb", "area_angstrom2": 38.8, "film_principal_strains": [0.0317, -0.0294], "angle_as_laid_between_film_shortest_in_plane_bond_and_face_shortest_repeat_degrees": 11.3, "k_mesh": [6, 3, 1], "crystals": ["CuAu is indexed in P4/mmm, with a = 2.845 Å, c = 3.533 Å, as DFT relaxed it. It started from the Crystallography Open Database's entry 9004223, which PET-MAD relaxed first."], "structure_relaxed_by_PET_MAD": {"cell_angstrom": [[3.113, 3.113, 0.0], [-6.227, 6.227, 0.0], [0.0, 0.0, 27.132]], "elements": ["N", "N", "N", "N", "Nb", "Nb", "Nb", "Nb", "N", "N", "N", "N", "Nb", "Nb", "Nb", "Nb", "N", "N", "N", "N", "Nb", "Nb", "Nb", "Nb", "N", "N", "N", "N", "Nb", "Nb", "Nb", "Nb", "Cu", "Cu", "Cu", "Au", "Au", "Au", "Cu", "Cu", "Cu", "Au", "Au", "Au", "Cu", "Cu", "Cu", "Au", "Au", "Au", "Cu", "Cu", "Cu", "Au", "Au", "Au"], "positions_angstrom": [[-1.573, 4.677, 5.5], [-1.573, 7.791, 5.5], [1.54, 1.564, 5.5], [1.54, 4.677, 5.5], [-0.018, 6.233, 5.794], [-3.132, 6.233, 5.794], [3.095, 3.12, 5.794], [-0.018, 3.12, 5.794], [-3.113, 3.114, 7.846], [-3.113, 6.227, 7.846], [0.0, 0.0, 7.846], [-0.0, 3.114, 7.846], [-1.557, 4.67, 7.847], [-4.67, 4.67, 7.847], [1.557, 1.557, 7.847], [-1.557, 1.557, 7.847], [-1.689, 4.58, 10.062], [-4.609, 4.784, 10.084], [1.42, 1.468, 10.062], [-1.47, 1.699, 10.055], [-3.242, 3.03, 10.11], [-3.047, 6.335, 10.231], [-0.139, -0.072, 10.109], [0.086, 3.244, 10.123], [-3.077, 3.151, 12.242], [-3.176, 6.178, 12.44], [-6.203, 6.275, 12.244], [-0.026, 3.101, 12.245], [-1.525, 4.762, 12.238], [-4.75, 4.602, 12.289], [-4.592, 7.831, 12.239], [-1.612, 1.514, 12.236], [-1.122, 4.041, 14.965], [-3.22, 6.12, 14.578], [-5.306, 8.225, 14.966], [-0.642, 6.655, 14.998], [-2.69, 8.702, 14.998], [-4.764, 10.808, 15.043], [0.406, 5.63, 17.237], [-1.65, 7.695, 17.226], [-3.714, 9.749, 17.238], [-2.198, 5.11, 17.137], [-4.232, 7.142, 17.136], [-6.331, 9.238, 17.218], [-1.277, 3.914, 19.416], [-3.353, 5.99, 19.416], [-5.428, 8.066, 19.416], [-0.758, 6.509, 19.416], [-2.834, 8.585, 19.416], [-4.91, 10.66, 19.416], [-0.052, 5.139, 21.632], [-2.128, 7.215, 21.632], [-4.204, 9.291, 21.632], [-2.647, 4.62, 21.632], [-4.722, 6.696, 21.632], [-6.798, 8.772, 21.632]]}, "structure_relaxed_by_DFT": {"cell_angstrom": [[3.113, 3.113, 0.0], [-6.227, 6.227, 0.0], [0.0, 0.0, 27.132]], "elements": ["N", "N", "N", "N", "Nb", "Nb", "Nb", "Nb", "N", "N", "N", "N", "Nb", "Nb", "Nb", "Nb", "N", "N", "N", "N", "Nb", "Nb", "Nb", "Nb", "N", "N", "N", "N", "Nb", "Nb", "Nb", "Nb", "Cu", "Cu", "Cu", "Au", "Au", "Au", "Cu", "Cu", "Cu", "Au", "Au", "Au", "Cu", "Cu", "Cu", "Au", "Au", "Au", "Cu", "Cu", "Cu", "Au", "Au", "Au"], "positions_angstrom": [[-1.573, 4.677, 5.5], [-1.573, 7.791, 5.5], [1.54, 1.564, 5.5], [1.54, 4.677, 5.5], [-0.018, 6.233, 5.794], [-3.132, 6.233, 5.794], [3.095, 3.12, 5.794], [-0.018, 3.12, 5.794], [-3.113, 3.114, 7.846], [-3.113, 6.227, 7.846], [0.0, 0.0, 7.846], [0.0, 3.114, 7.846], [-1.557, 4.67, 7.847], [-4.67, 4.67, 7.847], [1.557, 1.557, 7.847], [-1.557, 1.557, 7.847], [-1.541, 4.522, 10.033], [-4.661, 4.812, 10.077], [1.555, 1.41, 10.062], [-1.554, 1.719, 10.021], [-3.264, 3.118, 10.101], [-2.96, 6.219, 10.216], [-0.158, 0.01, 10.15], [0.166, 3.119, 10.113], [-3.07, 3.126, 12.2], [-3.164, 6.218, 12.444], [-6.172, 6.259, 12.298], [-0.007, 3.124, 12.226], [-1.58, 4.772, 12.208], [-4.719, 4.644, 12.263], [-4.602, 7.83, 12.234], [-1.505, 1.498, 12.192], [-1.152, 4.065, 14.903], [-3.244, 6.126, 14.599], [-5.318, 8.228, 14.918], [-0.661, 6.656, 14.933], [-2.723, 8.712, 14.968], [-4.784, 10.816, 15.0], [0.363, 5.612, 17.174], [-1.694, 7.67, 17.161], [-3.767, 9.743, 17.184], [-2.247, 5.086, 17.063], [-4.286, 7.123, 17.065], [-6.386, 9.222, 17.132], [-1.421, 3.799, 19.323], [-3.497, 5.875, 19.323], [-5.572, 7.951, 19.323], [-0.902, 6.394, 19.323], [-2.978, 8.47, 19.323], [-5.054, 10.545, 19.323], [-0.196, 5.024, 21.539], [-2.272, 7.1, 21.539], [-4.348, 9.176, 21.539], [-2.791, 4.505, 21.539], [-4.866, 6.581, 21.539], [-6.942, 8.657, 21.539]]}, "run_times": ["search of a film's placings with PET-MAD (56 atoms): 46 s on 16 vCPUs (AMD EPYC).", "r²SCAN+rVV10 relaxation of a slab, 5 runs (24 to 56 atoms): 57 to 326 s each on 16 vCPUs (AMD EPYC, Intel Xeon)."]}